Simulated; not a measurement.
{"material": "Hf0.5Zr0.5O2 with La on 3.12% of the cation sites and P on 3.12% of the cation sites, stress-free", "series": ["Hf0.5Zr0.5O2 with 1 La on cation sites and 1 X on cation sites, in a cell of 32 formula units, stress-free: the element X changes", "Hf0.5Zr0.5O2 with 1 X on cation sites and 1 P on cation sites, in a cell of 32 formula units, stress-free: the element X changes", "Fluorite oxides with 1 La on cation sites and 1 P on cation sites, in a cell of 32 formula units, stress-free: the host changes", "Hf0.5Zr0.5O2 with n La on cation sites and n P on cation sites, in a cell of 32 formula units, stress-free: the number n changes"], "method": "Plane-wave PAW DFT in our DFT code, with static nuclei, in a neutral periodic cell of 32 formula units, Hf15Zr15LaPO64. Structures were searched with the learned potential PET-MAD, which also proposed the steps, and relaxed on r²SCAN+rVV10's forces at the k-point (¼, ¼, ¼). Values in r²SCAN, PBEsol and LDA are each relaxed again in that functional, on its own lattice, and HSE06's are single points on the r²SCAN+rVV10 structures. Energies, gaps and charges are taken on four k-points that include Γ, after a search for lower electronic states, which also tries spin in the main method, and in the others if the gap is narrow. A gap is between the last filled and the first empty level there, a defect's included. The smooth cutoff is centred at 570 eV, or 510 eV in HSE06. The cell's edges are free and its angles held. The polar phase's long axis is a, its polar and spacer layers alternate along b, and its polar axis is c. Space groups are those of the pure oxides. The starting state was tested for a plateau by relaxing its atoms further, towards 0.001 eV/Å, and then its cell if they moved, and any fall of over 0.5 meV per formula unit was kept. The reversed states and any minimum on a route weren't tested so. The cations are in one fixed quasi-random arrangement. Coordinations are Hoppe's effective ones, with their weighted bond lengths. The dopants' and vacancies' sites aren't searched again in the reversed state, so it can differ in energy. Uniform reversal is a climbing elastic band on which the rows of anions along c are held in step, as is the ions' net shift along a and b. The atoms are otherwise free. A barrier is its top over the starting state. That top wasn't tested for a second unstable direction, so a lower way may lie beside it. The polarisation is half the charge that a reversal moves along c, by Berry phases. Those phases, and the images' and the reversed state's energies, are at (¼, ¼, ¼). The steepest slope is the field along c at which the band's own path would run downhill throughout. Nothing is relaxed in a field, so it only estimates the intrinsic coercive field. Real films switch by nuclei and moving walls, at lower fields. The free path holds no atoms, and its barrier depends on the cell's size. It was searched with PET-MAD, on which its way between the saddles rests. The other methods have only the saddle that is highest in the main one.", "known_errors": ["The checks against measurements give mean differences, for r²SCAN+rVV10 unless another method is named. Our marks were set beforehand. A value's is in brackets, and changes between compositions or stresses have to be within 50% of their size, with 80% going the right way.", "The polarisation by the tetragonal route, against spontaneous ones inferred from Y-doped HfO2 films: 12% off on 3 values (mark 20%). This met our marks.", "That polarisation, against √3 times the remanent one of (111) HfO2 films with Ce, Y or Zr: 2.1 times as large on 5 values (mark 20%); the changes are 46% off; 2 of 2 go the right way. This missed our marks. A remanent value counts only the part of a film that is polar and switches.", "The steepest slope of a uniform reversal's energy against its polarisation, on the route where it's least, against the coercive fields along c of (111) HfO2 films with Ce, Y or Zr: 7.7 times as large on 5 values (mark 50%). This missed our marks. Films switch by nuclei and moving walls.", "Barriers have no measured values. Other dopants weren't checked, nor the effects of vacancies or strain.", "VASP's r²SCAN+rVV10 differs by 4% on 22 barriers (of 74 meV per formula unit on average).", "In undoped crystals, on 24 barriers (of 106 meV per formula unit on average), the differences from the RPA are 5% for r²SCAN+rVV10, 7% for r²SCAN, 5% for PBEsol, 9% for LDA and 12% for HSE06.", "The free path is searched twice, the second time harder, and the lower sound one is kept. ", "Our DFT code warns that the Berry phases' mesh is coarse, but 2×2×4 k-points changed 15 polarisations by 0.3% at most.", "Another quasi-random arrangement of the dopants changed 48 uniform barriers by 11% on average, and 37 meV per formula unit at most."], "doubts": ["Some of these results are doubtful; see the notes after them."], "starting_state": {"r²SCAN+rVV10": {"a_b_c_A": [5.272, 5.054, 5.1], "volume_per_cation_site_A3": 33.97, "by_element": {"La": {"coordination": 6.8, "bond_A": 2.381, "bader_charge_e": 2.15}, "Hf": {"coordination": 6.6, "bond_A": 2.126, "bader_charge_e": 2.73}, "Zr": {"coordination": 6.5, "bond_A": 2.14, "bader_charge_e": 2.69}, "P": {"coordination": 4.0, "bond_A": 1.567, "bader_charge_e": 3.84}, "O": {"coordination": 3.2, "bond_A": 2.098, "bader_charge_e": -1.36}}, "mean_anion_shifts_from_fluorite_A": {"tetragonal_along_a": 0.358, "polar_along_c": 0.256, "antipolar_along_c": 0.295}}, "gap_eV": {"r²SCAN+rVV10": 4.28, "HSE06": 5.41}}, "uniform_reversal": {"by the tetragonal structure": {"motion": "The threefold oxygens go back through their fluorite sites, and the same layers end polar.", "barrier_meV_per_formula_unit": {"r²SCAN+rVV10": 32.0, "HSE06": 28.9}, "polarisation_uC_per_cm2": {"r²SCAN+rVV10": 41.4, "r²SCAN": 39.6, "PBEsol": 42.1, "LDA": 44.1}, "reversed_state's_energy_meV_per_formula_unit": {"r²SCAN+rVV10": -6.8, "r²SCAN": -8.8, "PBEsol": -6.4, "LDA": -5.8}, "no_field": "In r²SCAN+rVV10, r²SCAN, PBEsol and LDA the band takes another way, or is too irregular for one.", "r²SCAN+rVV10": {"tetragonal_minimum": "yes", "note": "A structure on the way lies below both polar states, so they're only metastable against it.", "anions'_mean_travel_against_the_cations_A": 0.453, "effective_charge_of_an_anion_over_that_travel_e": -1.94, "images": {"charge_switched_uC_per_cm2": [0.0, 3.1, 2.1, 11.0, 22.9, 34.2, 47.5, 55.0, 62.1, 68.4, 73.7, 78.3, 82.9], "energy_meV_per_formula_unit": [0.0, 13.3, 26.8, 32.1, 12.1, -11.3, -25.4, -21.2, -12.8, -6.2, -4.1, -5.4, -6.8], "largest_force_left_eV_per_A": 1.02}}, "top": {"r²SCAN+rVV10": {"a_b_c_A": [5.302, 5.066, 5.082], "volume_per_cation_site_A3": 34.13, "by_element": {"La": {"coordination": 7.3, "bond_A": 2.387, "bader_charge_e": 2.15}, "Hf": {"coordination": 6.3, "bond_A": 2.116, "bader_charge_e": 2.73}, "Zr": {"coordination": 6.3, "bond_A": 2.131, "bader_charge_e": 2.69}, "P": {"coordination": 3.9, "bond_A": 1.603, "bader_charge_e": 3.76}, "O": {"coordination": 3.1, "bond_A": 2.093, "bader_charge_e": -1.36}}, "mean_anion_shifts_from_fluorite_A": {"tetragonal_along_a": 0.367, "polar_along_c": 0.193, "antipolar_along_c": 0.194}}, "gap_eV": {"r²SCAN+rVV10": 4.5, "HSE06": 5.65}}}, "with the layers changing roles": {"motion": "The spacer layers turn polar as the polar ones turn into spacers. Halfway is the Pbcn structure, or the tetragonal one where the antipolar shift vanishes.", "barrier_meV_per_formula_unit": {"r²SCAN+rVV10": 58.7, "r²SCAN": 56.0, "PBEsol": 52.6, "LDA": 51.2, "HSE06": 53.4}, "polarisation_uC_per_cm2": {"r²SCAN+rVV10": 47.5, "r²SCAN": 45.5, "PBEsol": 48.1, "LDA": 50.3}, "steepest_slope_as_a_field_there_and_back_MV_per_cm": {"r²SCAN+rVV10": [12.3, 7.0], "r²SCAN": [11.4, 6.8], "PBEsol": [11.4, 6.8], "LDA": [11.5, 6.5]}, "reversed_state's_energy_meV_per_formula_unit": {"r²SCAN": 26.6, "PBEsol": 26.7, "LDA": 30.7}, "antipolar_shift_near_halfway_A": {"r²SCAN+rVV10": 0.1, "r²SCAN": 0.11, "PBEsol": 0.09, "LDA": 0.09}, "r²SCAN+rVV10": {"anions'_mean_travel_against_the_cations_A": 0.52, "effective_charge_of_an_anion_over_that_travel_e": -1.93, "images": {"charge_switched_uC_per_cm2": [0.0, 3.6, 8.3, 13.4, 20.0, 28.4, 40.1, 58.3, 60.7, 65.8, 72.6, 78.7, 84.2, 89.9, 94.9], "energy_meV_per_formula_unit": [0.0, 2.6, 11.6, 24.9, 39.7, 49.9, 53.5, 58.6, 58.5, 57.4, 54.4, 49.0, 41.2, 33.3], "largest_force_left_eV_per_A": 0.07}}, "top": {"r²SCAN+rVV10": {"a_b_c_A": [5.253, 5.092, 5.099], "volume_per_cation_site_A3": 34.1, "by_element": {"La": {"coordination": 7.6, "bond_A": 2.395, "bader_charge_e": 2.14}, "Hf": {"coordination": 6.2, "bond_A": 2.119, "bader_charge_e": 2.73}, "Zr": {"coordination": 6.4, "bond_A": 2.141, "bader_charge_e": 2.69}, "P": {"coordination": 3.9, "bond_A": 1.56, "bader_charge_e": 3.84}, "O": {"coordination": 3.1, "bond_A": 2.097, "bader_charge_e": -1.36}}, "mean_anion_shifts_from_fluorite_A": {"tetragonal_along_a": 0.312, "polar_along_c": -0.058, "antipolar_along_c": 0.117}}, "gap_eV": {"r²SCAN+rVV10": 4.42, "HSE06": 5.55}}}, "across the cation planes": {"motion": "The threefold oxygens go on through a plane of cations, by the Pbcm structure. That moves charge the opposite way to the other two routes.", "barrier_meV_per_formula_unit": {"r²SCAN+rVV10": 156.0, "r²SCAN": 166.6, "PBEsol": 153.3, "LDA": 151.3, "HSE06": 182.3}, "polarisation_uC_per_cm2": {"r²SCAN+rVV10": 73.0, "r²SCAN": 74.6, "PBEsol": 72.8, "LDA": 72.6}, "reversed_state's_energy_meV_per_formula_unit": {"r²SCAN+rVV10": 12.1, "r²SCAN": 11.8, "PBEsol": 9.5, "LDA": 9.9}, "no_field": "In r²SCAN+rVV10, r²SCAN, PBEsol and LDA the band takes another way, or is too irregular for one.", "r²SCAN+rVV10": {"anions'_mean_travel_against_the_cations_A": 0.755, "effective_charge_of_an_anion_over_that_travel_e": -2.05, "images": {"charge_switched_uC_per_cm2": [0.0, 8.9, 20.9, 36.1, 53.1, 70.5, 93.6, 112.4, 130.1, 138.4, 132.6, 140.3, 145.9], "energy_meV_per_formula_unit": [0.0, 11.6, 48.2, 99.5, 142.7, 155.9, 138.0, 101.8, 90.2, 75.0, 78.0, 61.1, 12.1], "largest_force_left_eV_per_A": 0.06}}, "top": {"r²SCAN+rVV10": {"a_b_c_A": [5.295, 5.003, 5.034], "volume_per_cation_site_A3": 33.34, "by_element": {"La": {"coordination": 6.9, "bond_A": 2.396, "bader_charge_e": 2.13}, "Hf": {"coordination": 6.1, "bond_A": 2.111, "bader_charge_e": 2.71}, "Zr": {"coordination": 6.2, "bond_A": 2.133, "bader_charge_e": 2.67}, "P": {"coordination": 3.9, "bond_A": 1.553, "bader_charge_e": 3.85}, "O": {"coordination": 2.9, "bond_A": 2.079, "bader_charge_e": -1.36}}, "mean_anion_shifts_from_fluorite_A": {"tetragonal_along_a": 0.381, "polar_along_c": 0.622, "antipolar_along_c": 0.653}}, "gap_eV": {"r²SCAN+rVV10": 4.27, "HSE06": 5.36}}}}, "easiest_uniform_route": {"r²SCAN+rVV10": "by the tetragonal structure", "LDA": "by the tetragonal structure", "HSE06": "by the tetragonal structure"}, "lowest_free_path_found": {"search": "PET-MAD relaxed 14 paths, towards 3 reversed states. The one that was kept, by its r²SCAN+rVV10 top, began as the route by the tetragonal structure, taken as a moving front. It has 1 high summit in PET-MAD, of which r²SCAN+rVV10 refined 1.", "barrier_meV_per_formula_unit": {"r²SCAN+rVV10": 30.5, "r²SCAN": 31.1, "PBEsol": 24.1, "LDA": 22.8}, "note": "Its rows of oxygen are in step at its top, as at a saddle of uniform reversal, though a single atom can lead the motion there.", "PET-MAD": {"deepest_well_on_the_way_under_both_polar_states_meV_per_formula_unit": 16}, "r²SCAN+rVV10": {"barrier_eV_per_cell": 0.98, "rows_of_oxygen_at_the_top": {"under a fifth of the way": 8, "on their way": 0, "over four fifths of the way": 0}}, "top": {"r²SCAN+rVV10": {"a_b_c_A": [5.285, 5.051, 5.084], "volume_per_cation_site_A3": 33.93, "by_element": {"La": {"coordination": 6.8, "bond_A": 2.365, "bader_charge_e": 2.15}, "Hf": {"coordination": 6.5, "bond_A": 2.121, "bader_charge_e": 2.73}, "Zr": {"coordination": 6.6, "bond_A": 2.14, "bader_charge_e": 2.69}, "P": {"coordination": 4.0, "bond_A": 1.633, "bader_charge_e": 3.62}, "O": {"coordination": 3.2, "bond_A": 2.102, "bader_charge_e": -1.36}}, "mean_anion_shifts_from_fluorite_A": {"tetragonal_along_a": 0.373, "polar_along_c": 0.245, "antipolar_along_c": 0.266}}, "gap_eV": {"r²SCAN+rVV10": 4.28, "HSE06": 5.4}}}, "changes": {"from": "Hf0.5Zr0.5O2, stress-free", "the barrier to uniform reversal by the tetragonal structure, in meV per formula unit": {"r²SCAN+rVV10": -30.2, "HSE06": -30.5, "methods_agree_on_the_sign": "yes among these, but there is no value in PBEsol"}, "the barrier to uniform reversal with the layers changing roles, in meV per formula unit": "Not compared, as the two cases' bands pass by different structures halfway.", "the barrier to uniform reversal across the cation planes, in meV per formula unit": {"r²SCAN+rVV10": 7.8, "r²SCAN": 4.8, "PBEsol": 0.9, "LDA": 3.0, "HSE06": 0.8, "methods_agree_on_the_sign": "too close to tell"}, "the barrier on the lowest free path found, in meV per formula unit": {"r²SCAN+rVV10": -26.3, "r²SCAN": -30.3, "PBEsol": -32.2, "LDA": -33.1, "methods_agree_on_the_sign": "yes", "note": "The two paths lead to different reversed states, by different routes, which the methods can rank differently. The two paths differ in kind, as only one has its rows in step at its top."}, "the polarisation that reverses by the tetragonal structure, in μC/cm²": {"r²SCAN+rVV10": -12.4, "r²SCAN": -12.4, "PBEsol": -12.4, "LDA": -12.6, "methods_agree_on_the_sign": "yes"}, "the polarisation that reverses across the cation planes, in μC/cm²": {"r²SCAN+rVV10": 5.7, "r²SCAN": 6.1, "PBEsol": 5.8, "LDA": 5.9, "methods_agree_on_the_sign": "yes"}}, "r²SCAN+rVV10_structure_at_the_top_by_the_tetragonal_structure": {"cell_A": [[10.604, 0.0, 0.0], [0.0, 10.132, 0.0], [0.0, 0.0, 10.165]], "fractional_positions": {"La": "0.0071 0.0001 0.0096", "Hf": "0.0143 0.0130 0.5081; 0.9876 0.2434 0.7531; 0.0100 0.5181 0.5009; 0.9763 0.7549 0.2656; 0.2650 0.2418 0.5070; 0.2586 0.7403 0.4916; 0.4909 0.2521 0.2595; 0.4837 0.2432 0.7572; 0.5202 0.5084 0.9969; 0.5189 0.5006 0.5054; 0.4960 0.7501 0.2441; 0.7348 0.0079 0.7546; 0.7614 0.2474 0.0024; 0.7624 0.2426 0.5078; 0.7657 0.7449 0.9966", "Zr": "0.9862 0.2480 0.2606; 0.0126 0.4989 0.0124; 0.9879 0.7408 0.7519; 0.2414 0.0058 0.2576; 0.2383 0.0027 0.7529; 0.2592 0.2446 0.0031; 0.2314 0.5064 0.7540; 0.2738 0.7388 0.0042; 0.5088 0.0087 0.0023; 0.5093 0.0042 0.4993; 0.4831 0.7406 0.7436; 0.7367 0.0165 0.2500; 0.7380 0.5096 0.2544; 0.7400 0.5077 0.7532; 0.7539 0.7522 0.5055", "P": "0.2437 0.4993 0.2645", "O": "0.1467 0.1439 0.1430; 0.1114 0.1540 0.3901; 0.1391 0.1414 0.6312; 0.1217 0.1570 0.8766; 0.0649 0.3969 0.1755; 0.1820 0.4295 0.3958; 0.0713 0.4042 0.6654; 0.1801 0.4114 0.9312; 0.1848 0.5938 0.1518; 0.0975 0.6615 0.3848; 0.1395 0.6401 0.6230; 0.1099 0.6414 0.8835; 0.0959 0.8799 0.1849; 0.1773 0.9143 0.4330; 0.0673 0.9071 0.6746; 0.1870 0.8934 0.9124; 0.3915 0.1344 0.1324; 0.3613 0.1131 0.3825; 0.3873 0.1142 0.6282; 0.3608 0.1113 0.8808; 0.3152 0.3853 0.1947; 0.4246 0.3451 0.4331; 0.3179 0.3461 0.6777; 0.4254 0.3493 0.9274; 0.4208 0.6406 0.1019; 0.3370 0.5992 0.3402; 0.3859 0.6108 0.6061; 0.3635 0.6098 0.8652; 0.3381 0.8653 0.1578; 0.4184 0.8423 0.4114; 0.3210 0.8460 0.6603; 0.4283 0.8503 0.9086; 0.6363 0.1521 0.1325; 0.6080 0.1428 0.3815; 0.6371 0.1409 0.6315; 0.6058 0.1435 0.8815; 0.5675 0.4108 0.1697; 0.6733 0.3972 0.4154; 0.5702 0.4025 0.6726; 0.6757 0.4038 0.9165; 0.6547 0.6451 0.1301; 0.5973 0.6367 0.3760; 0.6376 0.6363 0.6249; 0.6137 0.6461 0.8742; 0.5798 0.9087 0.1638; 0.6654 0.8998 0.4067; 0.5733 0.8993 0.6596; 0.6731 0.9073 0.9173; 0.8761 0.1311 0.1417; 0.8585 0.1147 0.3884; 0.8891 0.1126 0.6328; 0.8507 0.1221 0.8739; 0.8234 0.3703 0.1519; 0.9223 0.3600 0.4179; 0.8227 0.3503 0.6661; 0.9292 0.3491 0.9143; 0.9045 0.6261 0.1331; 0.8522 0.6185 0.3863; 0.8884 0.6115 0.6319; 0.8593 0.6013 0.8863; 0.8318 0.8674 0.1542; 0.9146 0.8643 0.4181; 0.8185 0.8533 0.6620; 0.9087 0.8408 0.8971"}}, "notes_on_the_results": {"doubts": ["In PBEsol, the top of the route by the tetragonal structure didn't settle, so it has no value there."]}, "run_times": ["tighter r²SCAN+rVV10 relaxations of the phases in our DFT code, 12 runs (96 atoms): 64 to 150 s each on 8 vCPUs (AMD EPYC 9755).", "one route's r²SCAN+rVV10 relaxations and elastic bands in our DFT code, with starts and steps from PET-MAD, 3 runs (96 atoms): 1,576 to 4,162 s each on 8 vCPUs (AMD EPYC 9755).", "a search for paths with PET-MAD, and its r²SCAN+rVV10 saddles in our DFT code, 2 runs (96 atoms): 1,265 to 1,946 s each on 16 vCPUs (AMD EPYC 9755, Intel Xeon 6975P-C).", "r²SCAN+rVV10 single points in our DFT code, with a search for lower electronic states and Bader charges (96 atoms): 1,822 s on 8 vCPUs (AMD EPYC 9755).", "the phases, bands and saddle relaxed again in r²SCAN, in our DFT code, with steps from PET-MAD (96 atoms): 5,640 s on 8 vCPUs (AMD EPYC 9755).", "tighter r²SCAN relaxations of the phases in our DFT code (96 atoms): 260 s on 8 vCPUs (AMD EPYC 9755).", "r²SCAN single points in our DFT code, with a search for lower electronic states (96 atoms): 881 s on 8 vCPUs (AMD EPYC 9755).", "the phases, bands and saddle relaxed again in PBEsol, in our DFT code, with steps from PET-MAD (96 atoms): 3,576 s on 8 vCPUs (AMD EPYC 9755).", "tighter PBEsol relaxations of the phases in our DFT code (96 atoms): 282 s on 8 vCPUs (AMD EPYC 9755).", "PBEsol single points in our DFT code, with a search for lower electronic states (96 atoms): 279 s on 8 vCPUs (AMD EPYC 9755).", "the phases, bands and saddle relaxed again in LDA, in our DFT code, with steps from PET-MAD (96 atoms): 3,387 s on 8 vCPUs (AMD EPYC 9755).", "tighter LDA relaxations of the phases in our DFT code (96 atoms): 159 s on 8 vCPUs (AMD EPYC 9755).", "LDA single points in our DFT code, with a search for lower electronic states (96 atoms): 211 s on 8 vCPUs (AMD EPYC 9755).", "HSE06 single points in our DFT code, with a search for lower electronic states (96 atoms): 74 s on one H100.", "r²SCAN+rVV10 single points in our DFT code, with a search for lower electronic states and Berry phases (96 atoms): 2,666 s on 8 vCPUs (AMD EPYC 9755).", "r²SCAN single points in our DFT code, with a search for lower electronic states and Berry phases (96 atoms): 2,711 s on 8 vCPUs (AMD EPYC 9755).", "PBEsol single points in our DFT code, with a search for lower electronic states and Berry phases (96 atoms): 796 s on 8 vCPUs (AMD EPYC 9755).", "LDA single points in our DFT code, with a search for lower electronic states and Berry phases (96 atoms): 751 s on 8 vCPUs (AMD EPYC 9755).", "r²SCAN+rVV10 single points in our DFT code, with a search for lower electronic states, 2 runs (96 atoms): 260 to 311 s each on 8 vCPUs (AMD EPYC 9755)."]}